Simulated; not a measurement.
{"formula": "K2PtAs2Se6", "space_group": "P-3", "property": "refractive index and optical absorption", "method": {"name": "r²SCAN+rVV10 by independent particles, moved to HSE06's gap, without excitons, local fields, phonons or spin–orbit coupling", "program": "dft", "known_error": "In our tests on 54 crystals with direct gaps over 1.2 eV, it missed the refractive index measured below the gap by 3% on average, while Abbe numbers were about a quarter too high, and absorption near the edge was often only half the measured."}, "notes": ["If p, d or f levels of Pt form a band edge, spin–orbit coupling mixes them, which can brighten a weak or forbidden transition, though not one that parity forbids.", "The onsets share the error of HSE06's gap. In our tests on nine compounds of Pd, Pt or Ir without moments, none an oxide, fluoride or chloride, HSE06 missed the measured gap by 0.3 eV on average, either way.", "Coordinates of k are in the reciprocal axes of the conventional cell."], "caution": "Some of these results are doubtful; see the notes after them.", "values": {"refractive_index_at_long_wavelengths": 2.91, "electronic_permittivity": 8.47, "refractive_index_at_589_nm": 3.47, "refractive_index_at_589_nm_by_polarisation": {"across c": 3.74, "along c": 2.88}, "birefringence_at_long_wavelengths": 0.49, "birefringence_at_589_nm": 0.862, "abbe_number": null, "onset_of_direct_absorption_at_1_per_μm_eV": 1.73, "onset_above_band_gap_eV": 0.43, "onset_of_direct_absorption_at_10_per_μm_eV": 2.27, "direct_absorption_at_589_nm_per_μm": 9.0, "efficiency_of_an_ideal_solar_cell_0.5_μm_thick_by_direct_absorption_percent": 19.6}, "structure": {"cell": {"a": 6.823, "c": 7.28}, "sites": [["K", "2d", "1/3", "2/3", 0.4119], ["Pt", "1a", 0, 0, 0], ["As", "2d", "1/3", "2/3", 0.9598], ["Se", "6g", 0.0986, 0.3267, 0.7869]], "relaxed_in": "r²SCAN+rVV10", "starting_structure": "a calculated one, made by putting other elements into a structure from the Materials Project or the Crystallography Open Database and relaxing it with the learned potential PET-OMat"}, "ground_state": {"method": "r²SCAN+rVV10", "program": "dft", "energy_above_hull_meV_per_atom": 20, "magnetic_order": "none"}, "notes_on_the_results": {"notes": ["Every transition is moved up by 0.51 eV, which makes the least direct gap 1.72 eV, as in HSE06. The band gap in HSE06 is 1.30 eV, and without phonons nothing is absorbed between the two.", "The transition across r²SCAN+rVV10's least direct gap, at a point near k = (0.3, −0.01, 0.42), is weak: its Kane energy 2|p|²/m is 0.06 eV, as a mean over polarisations (0.07 across c and 0.05 along c). The first transition at that point whose mean Kane energy is 1 eV or more lies 1.71 eV higher.", "The polarisations' onsets lie close together: their spread, from where one reaches 1 per μm to where all do, is 0.01 eV.", "Up to 9 eV, the mean ε₂, smoothed by 0.1 eV, has peaks of 10 at 2.9 eV and 9.7 at 3.9 eV.", "Light of 589 nm lies above the direct gap, so the index there is the real part of a complex one, which we haven't tested and which can change fast with the wavelength. The mean index rises by 0.1477 from 656 to 486 nm, for an Abbe number of 16.7, which doesn't count, since the crystal absorbs at or near those wavelengths.", "Sunlight (AM1.5G) offers 35.9 mA/cm² above the band gap of 1.30 eV, of which a film 500 nm thick on a mirror, with no reflection at its front, absorbs 21.6 by direct transitions. With only the radiative loss of a perfect absorber with that gap, a film's efficiency would be 19.6%. With so indirect a gap a real film also absorbs with a phonon's help, as silicon does, and could be far more efficient.", "The remaining notes are on the crystal's structure and ground state.", "At its size, the gap in r²SCAN+rVV10 is typically 20 to 40% too narrow, by our tests, and can be under half the real one."]}, "run_times": {"this_property": ["HSE06 single point with band energies (11 atoms, 4×4×4 k-mesh, bands at 2 k-points): 72 s on 16 vCPUs (Intel Xeon).", "r²SCAN+rVV10 single point with independent-particle optics (11 atoms, 5×5×5 k-mesh, 139 bands, k·p interpolation between the k-points): 79 s on 4 vCPUs (Intel Xeon).", "r²SCAN+rVV10 single point with independent-particle optics (11 atoms, 5×5×5 k-mesh, 1 k-point for the optics, 23 empty bands): 46 s on 4 vCPUs (Intel Xeon).", "Together these used 28 vCPU-minutes."]}}